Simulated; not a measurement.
{"formula": "Sc2NbRu3", "space_group": "Cmmm", "property": "orbital make-up of the electronic states", "method": {"name": "r²SCAN, with Löwdin's projections of the states", "program": "our DFT code", "known_error": "In our tests on 61 crystals, our DFT code and VASP agreed within 0.05 eV on a centre and 1 point on a share nine times in ten, but another choice of orbitals often changes a share by 10 to 60% of itself, and typically moves a centre by 0.1 eV, or by 0.3 for an early metal's d and 0.7 for a metal's p."}, "notes": ["Our DFT code projects the states on free atoms' orbitals, made orthogonal by Löwdin's method, and our own script averages over energy, so counts and shares are approximate.", "A shell's centre is the mean energy of the middle 80% of its filled states, over all its element's atoms, and its marks are the means around their 10% and 90% points. Its count includes its share of the bonds, so a formally empty shell has one too.", "Energies are from the Fermi level, and states are counted down to −12 eV, or −17 for Sc 3d and Nb 4d. A shell may have gaps between its marks, so its centre is a mean and needn't be a level. Weight in a distant band can pull a mark far out, and the centre too.", "Densities of states are of both spins, and are converged to about 5%, except beside narrow peaks and in dips. Those at the Fermi level are averaged over about 0.1 eV, so beside a steep edge they take in its tail.", "The rest of the states lies in shells that aren't named, such as most elements' outer s, or in no orbital, as between the atoms. Most metals' empty p shells aren't projected on, so their neighbours' counts and shares take in part of that weight.", "The d shell of Sc is wide enough to take in part of the neighbours' states, so its weight in the filled states and at the Fermi level can be too high."], "caution": "The crystal's structure or ground state is in some doubt; see the notes after the results.", "structure": {"cell": {"a": 4.526, "b": 13.469, "c": 3.172}, "sites": [["Sc", "4i", 0, 0.3319, 0], ["Nb", "2a", 0, 0, 0], ["Ru", "2c", 0.5, 0, 0.5], ["Ru", "4j", 0, 0.1587, 0.5]], "relaxed_in": "r²SCAN", "starting_structure": "a calculated one from the Alexandria database"}, "values": {"filled_shells": {"Sc 3d": {"electrons_per_atom": 1.8, "centre_eV": -2.07, "lower_mark_eV": -3.8, "upper_mark_eV": -0.6}, "Nb 4d": {"electrons_per_atom": 4.0, "centre_eV": -2.94, "lower_mark_eV": -4.3, "upper_mark_eV": -0.9}, "Ru 4d": {"electrons_per_atom": 7.4, "centre_eV": -2.27, "lower_mark_eV": -3.8, "upper_mark_eV": -0.9}}, "states_at_the_fermi_level_per_eV_per_atom": 0.28, "mean_states_per_eV_per_atom_in_ranges_from_the_fermi_level": {"−1.5 to 0 eV": 1.06, "−0.3 to 0 eV": 0.34, "0 to 0.3 eV": 0.26, "0 to 1.5 eV": 0.51}, "shares_at_the_fermi_level_percent": {"Ru 4d": 34, "Sc 3d": 21, "Nb 4d": 13, "the rest": 32}, "states_at_the_fermi_level_per_eV_per_atom_of_its_element": {"Sc 3d": 0.17, "Nb 4d": 0.22, "Ru 4d": 0.19}}, "ground_state": {"method": "r²SCAN", "program": "our DFT code", "energy_above_hull_meV_per_atom": 7, "magnetic_order": "none"}, "notes_on_the_results": {"notes": ["Within 1.5 eV of the Fermi level the density of states, per eV and atom and averaged over about 0.1 eV, is highest (1.80) at −1.35 eV. Within 1.5 eV of the Fermi level it is lowest (0.22) at +0.70 eV.", "The remaining notes are on the crystal's structure and ground state.", "The crystal lies 7 meV per atom above another structure of this formula, one built by analogy with a form of Sc₂NbOs₃, in space group Cmmm too but with its atoms arranged differently."]}, "run_times": {"this_property": ["Our DFT code, r²SCAN single point with density of states (6 atoms, 704 k-points, 4,725-point k-mesh for the density of states): 34 s on 16 vCPUs (Intel Xeon)."]}}